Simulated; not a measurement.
{"formula": "AlH3", "space_group": "R-3c", "property": "relaxed structure and ground state", "method": {"name": "optB88-vdW", "program": "VASP 6.6.1", "in_general": "The crystal is relaxed with density functional theory in VASP, a plane-wave PAW code, using optB88-vdW, a nonlocal van der Waals functional, with spin. DFT starts from a learned potential's guess (PET-MAD or PET-OMat) where that lies near the starting structure, and from the starting structure too where the guess goes far. A few collinear magnetic orders are tried wherever a moment survives, and the relaxation keeps the starting symmetry unless such an order lowers it. All this is at 0 K, for perfectly ordered crystals, without zero-point energy, spin–orbit coupling or a Hubbard U. VASP gives the energies, forces and stresses, and our own optimiser moves the atoms and the cell, with the stress corrected for the finite cutoff."}, "structure": {"cell": {"a": 4.461, "c": 11.818}, "sites": [["Al", "6b", 0, 0, 0], ["H", "18e", 0.374, 0, 0.25]], "relaxed_in": "optB88-vdW", "starting_structure": "a calculated one from the Materials Project", "before_relaxation": {"space_group": "R-3c", "cell": {"a": 4.407, "c": 11.711}, "sites": [["Al", "6b", 0, 0, 0], ["H", "18e", 0.3674, 0, 0.25]]}}, "values": {"volume_Å3_per_atom": 8.49, "density_g_per_cm3": 1.47, "formation_energy_eV_per_atom": -0.117, "band_gap_eV": 2.41, "least_direct_gap_eV": 2.52, "magnetic_order": "none"}, "notes_on_the_results": {"notes": ["Relaxed AlH₃: space group R-3c, 8 atoms in the primitive cell, 8.49 Å³ per atom, 1.47 g/cm³", "Neighbours: Al has 6 H at 1.72 Å [AlH₆ octahedron]. H has 2 Al at 1.72 Å (142° apart). The shortest Al–Al distance is 3.24 Å.", "Formation energy: −0.117 eV per atom, from fcc Al (space group Fm-3m) and H₂ molecules.", "Magnetism: no moments survive from a start with parallel spins.", "Band gap (optB88-vdW): 2.41 eV, indirect, from a point near k = (0, 0.29, 0.83) to Γ. The least direct gap is 2.52 eV, at Γ. Here k is in the reciprocal axes of the conventional cell."]}, "run_times": {"this_calculation": ["VASP, optB88-vdW single point, 2 runs (8 atoms): 12 s (7×7×7 k-mesh) and 14 s (4×4×4 k-mesh, spin-polarised, light settings) on 16 vCPUs.", "The learned potential PET-OMat, finite-difference Hessian to precondition DFT's relaxation (8 atoms): 12 s on 4 vCPUs (AMD EPYC).", "VASP, optB88-vdW relaxation (8 atoms, 4×4×4 k-mesh, 3 steps): 17 s on 16 vCPUs (AMD EPYC).", "VASP, optB88-vdW single point with band energies (8 atoms, 5×5×5 k-mesh, bands at 135 k-points): 16 s on 16 vCPUs (AMD EPYC).", "Together these used 17 vCPU-minutes."]}}